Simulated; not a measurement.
{"formula": "Fr2Pb2S3", "space_group": "I2_13", "property": "Bader charges", "method": {"name": "r²SCAN+rVV10, with Bader's analysis of the density", "program": "our DFT code", "known_error": "In our tests on over 100 crystals, our DFT code's and VASP's mean charges of an element differed by 0.01 e in the median, and by about 0.3 e at most, in perchlorates, where our DFT code's match a calculation with all the electrons."}, "notes": ["A Bader charge is not an oxidation state: in a salt it's usually smaller, and in an alloy it also counts how the atoms share the space.", "Our own script averages the atoms' charges, and gives any maximum of the density on a bond between two like atoms of a non-metal or metalloid to those atoms.", "The values leave out spin–orbit coupling.", "The remaining notes are on the crystal's structure and ground state.", "Nearly all the compounds of Fr from which the hull is built are copies of like elements' compounds, so a missing competing phase is likelier than usual.", "Without spin–orbit coupling, the gap in r²SCAN+rVV10 of a compound of Pb, Bi or Po can be far wider than the real one, as it is in PbTe and Bi₂Te₃.", "With spin–orbit coupling a gap in r²SCAN+rVV10 is usually too narrow, so it needn't be nearer the real one than the gap without."], "structure": {"cell": {"a": 10.618}, "sites": [["Fr", "8a", 0.0223, 0.0223, 0.0223], ["Pb", "8a", 0.2452, 0.2452, 0.2452], ["S", "12b", 0.2884, 0, 0.25]], "relaxed_in": "r²SCAN+rVV10", "starting_structure": "a guess, made by putting other elements into another crystal's structure, with its cell estimated from like compounds, by learned potentials and a fit to DFT's volumes"}, "values": {"mean_charges_e": {"Fr": 0.8, "Pb": 0.86, "S": -1.11}, "mean_basin_volumes_Å3": {"Fr": 45.1, "Pb": 37.7, "S": 36.1}}, "ground_state": {"method": "r²SCAN+rVV10", "program": "our DFT code", "energy_above_hull_meV_per_atom": 50, "magnetic_order": "none"}, "notes_on_the_results": {"notes": ["The basins leave out 9% of the cell, where the density is under 0.001 electrons per bohr³."]}, "run_times": {"this_property": ["Our DFT code, r²SCAN+rVV10 single point with Bader charges (14 atoms, 4×4×4 k-mesh): 99 s on 4 vCPUs (Intel Xeon)."]}}